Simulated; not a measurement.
{"formula": "AuSbTe", "space_group": "P2_1/c", "property": "orbital make-up of the electronic states", "method": {"name": "r²SCAN+rVV10, with Löwdin's projections of the states", "program": "our DFT code", "known_error": "In our tests on 61 crystals, our DFT code and VASP agreed within 0.05 eV on a centre and 1 point on a share nine times in ten, but another choice of orbitals often changes a share by 10 to 60% of itself, and typically moves a centre by 0.1 eV, or by 0.3 for an early metal's d and 0.7 for a metal's p."}, "notes": ["Our DFT code projects the states on free atoms' orbitals, made orthogonal by Löwdin's method, and our own script averages over energy, so counts and shares are approximate.", "A shell's centre is the mean energy of the middle 80% of its filled states, over all its element's atoms, and its marks are the means around their 10% and 90% points. Its count includes its share of the bonds, so a formally empty shell has one too.", "Energies are from the Fermi level, and states are counted down to −12 eV, or −17 for Sb 5s, Sb 5p, Te 5s and Te 5p. A shell may have gaps between its marks, so its centre is a mean and needn't be a level. Weight in a distant band can pull a mark far out, and the centre too.", "Densities of states are of both spins, and are converged to about 5%, except beside narrow peaks and in dips. Those at the Fermi level are averaged over about 0.1 eV, so beside a steep edge they take in its tail.", "The rest of the states lies in shells that aren't named, such as most elements' outer s, or in no orbital, as between the atoms. Most metals' empty p shells aren't projected on, so their neighbours' counts and shares take in part of that weight.", "These states are calculated without spin–orbit coupling, which would split Au 5d, Sb 5p and Te 5p."], "caution": "The crystal's structure or ground state is in some doubt; see the notes after the results.", "structure": {"cell": {"a": 6.491, "b": 8.512, "c": 6.478, "beta": 101.37}, "sites": [["Au", "4e", 0.245, 0.011, 0.2368], ["Sb", "4e", 0.3719, 0.1144, 0.6316], ["Te", "4e", 0.1647, 0.6108, 0.336]], "relaxed_in": "r²SCAN+rVV10", "starting_structure": "a calculated one from the Alexandria database"}, "values": {"filled_shells": {"Au 5d": {"electrons_per_atom": 9.6, "centre_eV": -4.79, "lower_mark_eV": -5.9, "upper_mark_eV": -3.3}, "Sb 5s": {"electrons_per_atom": 1.8, "centre_eV": -9.27, "lower_mark_eV": -12.1, "upper_mark_eV": -3.3}, "Sb 5p": {"electrons_per_atom": 3.1, "centre_eV": -3.4, "lower_mark_eV": -7.1, "upper_mark_eV": -1.0}, "Te 5s": {"electrons_per_atom": 1.9, "centre_eV": -11.61, "lower_mark_eV": -12.6, "upper_mark_eV": -6.5}, "Te 5p": {"electrons_per_atom": 4.3, "centre_eV": -3.12, "lower_mark_eV": -6.1, "upper_mark_eV": -0.9}}, "states_at_the_fermi_level_per_eV_per_atom": 0.018, "mean_states_per_eV_per_atom_in_ranges_from_the_fermi_level": {"−1.5 to 0 eV": 0.43, "−0.3 to 0 eV": null, "0 to 0.3 eV": 0.021, "0 to 1.5 eV": 0.37}, "shares_at_the_fermi_level_percent": {"Te 5p": 60, "Sb 5p": 20, "Au 5d": 12, "Sb 5s": 2, "Te 5s": 1, "the rest": 5}, "states_at_the_fermi_level_per_eV_per_atom_of_its_element": {"Au 5d": 0.007, "Sb 5s": 0.001, "Sb 5p": 0.011, "Te 5s": 0.001, "Te 5p": 0.033}}, "ground_state": {"method": "r²SCAN+rVV10", "program": "our DFT code", "energy_above_hull_meV_per_atom": 39, "magnetic_order": "none"}, "notes_on_the_results": {"notes": ["No value is given for the mean density of states from −0.3 to 0 eV, since the k-mesh may be too coarse for it.", "Within 1.5 eV of the Fermi level the density of states, per eV and atom and averaged over about 0.1 eV, is highest (0.80) at the lower end of that range. Within 1.5 eV of the Fermi level it is lowest (0.012) at +0.05 eV.", "The remaining notes are on the crystal's structure and ground state.", "The crystal lies 39 meV per atom above another structure of this formula, one from OQMD in space group C2/c.", "The ground state's bands, in r²SCAN+rVV10, touch or overlap only slightly, and that functional can close a real gap."]}, "run_times": {"this_property": ["Our DFT code, r²SCAN+rVV10 single point with density of states (12 atoms, 100 k-points, 968-point k-mesh for the density of states): 98 s on 16 vCPUs (Intel Xeon)."]}}